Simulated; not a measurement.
{"formula": "Ti3Sn7O20", "space_group": "Cmmm", "property": "electric field gradients and quadrupole couplings", "method": {"name": "r²SCAN", "program": "dft", "known_error": "In our tests on 74 crystals, 83 quadrupole couplings of various elements lay typically 10% from the measured ones, and within 25% four times in five, though small ones can be far off."}, "notes": ["The gradients are for atoms at rest. Vzz is the tensor's principal value of largest size. A coupling is the size of eQVzz/h, for the isotope's tabulated quadrupole moment Q (Stone, IAEA, INDC(NDS)-0833, 2021). A site's number counts its element's sites in the structure's order.", "Spin–orbit coupling is left out, which can move the gradients at and beside Sn. In our tests it moved some heavy elements' by next to nothing, and Bi's in Bi₂Se₃ by over half.", "The remaining notes are on the crystal's structure and ground state.", "The gap in r²SCAN is typically 20 to 30% too narrow, by our tests."], "caution": "Some of these results are doubtful; see the notes after them.", "structure": {"cell": {"a": 6.657, "b": 6.662, "c": 15.678}, "sites": [["Ti", "2a", 0, 0, 0], ["Ti", "4l", 0, 0.5, 0.2995], ["Sn", "2c", 0.5, 0, 0.5], ["Sn", "4k", 0, 0, 0.1993], ["Sn", "4k", 0, 0, 0.3975], ["Sn", "4l", 0, 0.5, 0.0995], ["O", "4h", 0.1942, 0, 0.5], ["O", "4i", 0, 0.2972, 0], ["O", "8n", 0, 0.3088, 0.2032], ["O", "8n", 0, 0.3092, 0.3955], ["O", "8o", 0.1912, 0, 0.0959], ["O", "8o", 0.2029, 0, 0.2987]], "relaxed_in": "r²SCAN", "starting_structure": "a calculated one from the Materials Project"}, "values": {"sites": {"Ti1": {"Vzz_1e21_V_per_m2": 2.49, "asymmetry": 0.59, "Vzz_axis": "along a", "isotope": "49Ti", "quadrupole_coupling_size_MHz": 14.8, "highest_NQR_line_MHz": 3.07}, "Ti2": {"Vzz_1e21_V_per_m2": 2.66, "asymmetry": 0.51, "Vzz_axis": "along b", "isotope": "49Ti", "quadrupole_coupling_size_MHz": 15.9, "highest_NQR_line_MHz": 3.31}, "Sn1": {"Vzz_1e21_V_per_m2": 6.61, "asymmetry": 0.08}, "Sn2": {"Vzz_1e21_V_per_m2": 4.35, "asymmetry": 0.79}, "Sn3": {"Vzz_1e21_V_per_m2": 4.47, "asymmetry": 0.93}, "Sn4": {"Vzz_1e21_V_per_m2": 4.43, "asymmetry": 0.76}, "O1": {"Vzz_1e21_V_per_m2": -10.1, "asymmetry": 0.18, "isotope": "17O", "quadrupole_coupling_size_MHz": 6.26, "highest_NQR_line_MHz": 1.86}, "O2": {"Vzz_1e21_V_per_m2": -8.49, "asymmetry": 0.18, "isotope": "17O", "quadrupole_coupling_size_MHz": 5.26, "highest_NQR_line_MHz": 1.57}, "O3": {"Vzz_1e21_V_per_m2": -7.54, "asymmetry": 0.59, "isotope": "17O", "quadrupole_coupling_size_MHz": 4.66, "highest_NQR_line_MHz": 1.32}, "O4": {"Vzz_1e21_V_per_m2": -7.48, "asymmetry": 0.58, "isotope": "17O", "quadrupole_coupling_size_MHz": 4.63, "highest_NQR_line_MHz": 1.31}, "O5": {"Vzz_1e21_V_per_m2": -7.44, "asymmetry": 0.61, "isotope": "17O", "quadrupole_coupling_size_MHz": 4.6, "highest_NQR_line_MHz": 1.3}, "O6": {"Vzz_1e21_V_per_m2": -8.44, "asymmetry": 0.17, "isotope": "17O", "quadrupole_coupling_size_MHz": 5.23, "highest_NQR_line_MHz": 1.56}}}, "ground_state": {"method": "r²SCAN", "program": "dft", "energy_above_hull_meV_per_atom": 30, "magnetic_order": "none"}, "notes_on_the_results": {"notes": ["Where the asymmetry is near 1, Vzz's sign and axis say little."]}, "run_times": {"this_property": ["r²SCAN single point with electric field gradients (30 atoms, 120 k-points): 9 s on 16 vCPUs (AMD EPYC)."]}}